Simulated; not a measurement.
{"formula": "HfMn", "space_group": "Fd-3m", "property": "Bader charges", "method": {"name": "r²SCAN, with Bader's analysis of the density", "program": "our DFT code", "known_error": "In our tests on over 100 crystals, our DFT code's and VASP's mean charges of an element differed by 0.01 e in the median, and by about 0.3 e at most, in perchlorates, where our DFT code's match a calculation with all the electrons."}, "notes": ["Sites are numbered by element in the order of the structure's list, and are given only where an element's atoms differ by 0.05 e or more.", "A range is over the atoms of one site, which the magnetic order or its distortion makes unlike.", "A Bader charge is not an oxidation state: in a salt it's usually smaller, and in an alloy it also counts how the atoms share the space.", "Our own script averages the atoms' charges, and gives any maximum of the density on a bond between two like atoms of a non-metal or metalloid to those atoms.", "Electrons between the atoms, as in an electride, count as an atom's unless the density has a maximum there.", "The values leave out spin–orbit coupling.", "The remaining notes are on the crystal's structure and ground state.", "r²SCAN can give a metal moments that are too large, or that the real one lacks, and can choose the wrong order.", "r²SCAN's large moments on Mn made several metals' volumes over 5% too large in our tests."], "caution": "The crystal's structure or ground state is in some doubt; see the notes after the results.", "values": {"mean_charges_e": {"Hf": 0.77, "Mn": -0.77}, "charges_of_unlike_sites_e": {"Mn1": -0.48, "Mn2": {"from": -1.07, "to": -0.87}}, "mean_basin_volumes_Å3": {"Hf": 18.3, "Mn": 16.8}}, "structure": {"origin_choice": 2, "cell": {"a": 11.902}, "sites": [["Hf", "48f", 0.4314, 0.125, 0.125], ["Mn", "16c", 0, 0, 0], ["Mn", "32e", 0.2065, 0.2065, 0.2065]], "relaxed_in": "r²SCAN", "starting_structure": "a calculated one from the Materials Project"}, "ground_state": {"method": "r²SCAN", "program": "our DFT code", "energy_above_hull_meV_per_atom": 13, "magnetic_order": "ferrimagnetic", "kind_of_order_is_decided_in_this_method": false}, "notes_on_the_results": {"notes": ["The remaining notes are on the crystal's structure and ground state.", "The magnetic order is undecided, since the lowest states are too close to rank with confidence.", "In its magnetic order, a distortion strains the crystal by up to 0.6% and shifts atoms by up to 0.08 Å, which is averaged out in the structure that is given."]}, "run_times": {"this_property": ["Our DFT code, r²SCAN single point with Bader charges (24 atoms, 6×6×6 k-mesh, spin-polarised): 2.4 min on 16 vCPUs (AMD EPYC)."]}}